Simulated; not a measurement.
{"formula": "PdCu12Au3", "space_group": "P4/mmm", "property": "Bader charges", "method": {"name": "r²SCAN, with Bader's analysis of the density", "program": "our DFT code", "known_error": "In our tests on over 100 crystals, our DFT code's and VASP's mean charges of an element differed by 0.01 e in the median, and by about 0.3 e at most, in perchlorates, where our DFT code's match a calculation with all the electrons."}, "notes": ["Sites are numbered by element in the order of the structure's list, and are given only where an element's atoms differ by 0.05 e or more.", "A Bader charge is not an oxidation state: in a salt it's usually smaller, and in an alloy it also counts how the atoms share the space.", "Our own script averages the atoms' charges, and gives any maximum of the density on a bond between two like atoms of a non-metal or metalloid to those atoms.", "Electrons between the atoms, as in an electride, count as an atom's unless the density has a maximum there.", "The values leave out spin–orbit coupling."], "structure": {"cell": {"a": 3.728, "c": 14.793}, "sites": [["Pd", "1a", 0, 0, 0], ["Cu", "1c", 0.5, 0.5, 0], ["Cu", "1d", 0.5, 0.5, 0.5], ["Cu", "2h", 0.5, 0.5, 0.2468], ["Cu", "4i", 0, 0.5, 0.1213], ["Cu", "4i", 0, 0.5, 0.3736], ["Au", "1b", 0, 0, 0.5], ["Au", "2g", 0, 0, 0.2475]], "relaxed_in": "r²SCAN", "starting_structure": "a calculated one from the Alexandria database"}, "values": {"mean_charges_e": {"Pd": -0.4, "Cu": 0.18, "Au": -0.58}, "charges_of_unlike_sites_e": {"Cu1": 0.11, "Cu2": 0.2, "Cu3": 0.2, "Cu4": 0.16, "Cu5": 0.2}, "mean_basin_volumes_Å3": {"Pd": 15.7, "Cu": 11.3, "Au": 18.0}}, "ground_state": {"method": "r²SCAN", "program": "our DFT code", "energy_above_hull_meV_per_atom": 0, "magnetic_order": "none"}, "run_times": {"this_property": ["Our DFT code, r²SCAN single point with Bader charges (16 atoms, 972 k-points): 30 s on 16 vCPUs (AMD EPYC)."]}}